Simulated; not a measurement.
{"formula": "Zr3C", "space_group": "Immm", "property": "relaxed structure and formation energy", "method": {"name": "r²SCAN", "program": "dft", "known_error": "On alloys and other crystals with few anions or none in our tests, it missed measured formation enthalpies by 0.05 eV per atom and volumes by 1.5% on average. Its competing phases and elements may have used any of our builds. Put on one zero, their energies agreed within 0.13 meV per atom in nine of ten, but about one magnetic run in fifty ended in another state."}, "notes": ["A learned potential took the relaxation's first steps, and DFT finished it. No distortion of lower symmetry was looked for, except any that an order of spins or orbitals brings, so the crystal may be unstable against one.", "The hull is built from a list of measured and predicted phases of these elements, in the same method. Most of those were relaxed by a learned potential and then loosely by DFT, which in a few left the potential's cell as it was.", "In our tests the cohesive energies of 22 transition metals missed by 0.4 eV per atom on average, and a compound carries its elements' errors in proportion.", "The states at the Fermi level are averaged over about 0.1 eV.", "A label such as Zr1 counts that element's sites, in the structure's order.", "The formation energy is relative to ω-Zr (lower in r²SCAN than its usual form) and graphite.", "Our list of phases has no other structure of this formula, so none was compared."], "values": {"formation_energy_eV_per_atom": -0.46, "energy_above_hull_meV_per_atom": 95, "cohesive_energy_eV_per_atom": 6.63, "band_gap_eV": 0.0, "states_at_fermi_level_per_eV_per_atom": 0.79, "unenhanced_sommerfeld_coefficient_mJ_per_K2_per_mol_of_atoms": 1.87, "density_g_per_cm3": 6.14, "volume_Å3_per_atom": 19.32, "magnetic_order": "none", "dimensions_of_bonding": 3, "is_polar": false, "nearest_neighbours_Å": {"Zr–C": 2.28}, "neighbours": {"Zr1": "2 C at 2.28 Å (180° apart) and 12 Zr (8 at 3.23, 2 at 3.35 and 2 at 3.49 Å)", "Zr2": "2 C at 2.29 Å (94° apart) and 12 Zr at 3.12 to 3.49 Å", "C": "6 Zr (2 at 2.28 and 4 at 2.29 Å) [CZr₆ octahedron, angles 86 to 94°]"}, "lowest_mixture_of_other_formulas": [{"formula": "Zr2C", "space_group": "Fd-3m", "share_of_atoms": 0.75, "formation_energy_eV_per_atom": -0.741, "structure_is_by_analogy": true}, {"formula": "Zr", "share_of_atoms": 0.25}], "energy_above_that_mixture_meV_per_atom": 95}, "structure": {"cell": {"a": 3.351, "b": 4.57, "c": 10.095}, "sites": [["Zr", "2a", 0, 0, 0], ["Zr", "4i", 0, 0, 0.3455], ["C", "2d", 0.5, 0, 0.5]], "relaxed_in": "r²SCAN", "before_relaxation": {"source": "a calculated one from the Open Quantum Materials Database", "space_group": "Immm", "cell": {"a": 3.343, "b": 4.593, "c": 10.066}, "sites": [["Zr", "2a", 0, 0, 0], ["Zr", "4i", 0, 0, 0.3442], ["C", "2d", 0.5, 0, 0.5]]}}, "notes_on_the_results": {"notes": ["No lower state came from starting with parallel or opposed spins."]}, "run_times": {"relaxation_and_ground_state": ["The learned potential PET-MAD, first guess at the structure, which DFT may not use (4 atoms): 15 s on 4 vCPUs (AMD EPYC).", "r²SCAN single point, 15 runs: from 7 s (4 atoms, 432 k-points, light settings) to 18 s (8 atoms, 216 k-points, spin-polarised, light settings) on 4 vCPUs (AMD EPYC), summing to 3.4 min.", "r²SCAN relaxation (4 atoms, 480 k-points, 5 steps): 13 s on 4 vCPUs (AMD EPYC).", "r²SCAN relaxation (4 atoms, 3,000 k-points, 5 steps): 11 s on 16 vCPUs (AMD EPYC).", "r²SCAN single point with band energies (4 atoms, 576 k-points, bands at 438 k-points): 12 s on 4 vCPUs (AMD EPYC).", "Together these used 19 vCPU-minutes."]}}